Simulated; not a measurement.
{"formula": "Ca3Pt2Sn4", "space_group": "C2/m", "property": "electric field gradients and quadrupole couplings", "method": {"name": "r²SCAN", "program": "dft", "known_error": "These runs use's own PAW data, which differ from the ground state's."}, "notes": ["The gradients are for atoms at rest. Vzz is the tensor's principal value of largest size. A coupling is the size of eQVzz/h, for the isotope's tabulated quadrupole moment Q (Stone, IAEA, INDC(NDS)-0833, 2021). A site's number counts its element's sites in the structure's order.", "Spin–orbit coupling is left out, which can move the gradients at and beside Pt and Sn. In our tests it moved some heavy elements' by next to nothing, and Bi's in Bi₂Se₃ by over half.", "We haven't compared a gradient at Pt with measurement, so the known error doesn't cover it."], "caution": "Some of these results are doubtful; see the notes after them.", "values": {"sites": {"Ca1": {"Vzz_1e21_V_per_m2": 1.49, "asymmetry": 0.44, "isotope": "43Ca", "quadrupole_coupling_size_MHz": 1.47, "highest_NQR_line_MHz": 0.308}, "Ca2": {"Vzz_1e21_V_per_m2": -1.4, "asymmetry": 0.26, "isotope": "43Ca", "quadrupole_coupling_size_MHz": 1.38, "highest_NQR_line_MHz": 0.295}, "Pt": {"Vzz_1e21_V_per_m2": 16.3, "asymmetry": 0.15, "Vzz_axis": "towards a neighbouring Sn"}, "Sn1": {"Vzz_1e21_V_per_m2": -18.1, "asymmetry": 0.44}, "Sn2": {"Vzz_1e21_V_per_m2": 14.3, "asymmetry": 0.67}}}, "structure": {"cell": {"a": 11.034, "b": 4.752, "c": 9.063, "beta": 107.72}, "sites": [["Ca", "2a", 0, 0, 0], ["Ca", "4i", 0.3745, 0, 0.3133], ["Pt", "4i", 0.3389, 0, 0.669], ["Sn", "4i", 0.1105, 0, 0.4238], ["Sn", "4i", 0.2873, 0, 0.9305]], "relaxed_in": "r²SCAN", "starting_structure": "a calculated one from the Alexandria database"}, "ground_state": {"method": "r²SCAN", "program": "dft", "energy_above_hull_meV_per_atom": 46, "magnetic_order": "none"}, "notes_on_the_results": {"notes": ["By Löwdin's projections in the DFT code, Pt's d orbitals hold 9.12 electrons, and dxy + dx²−y² − (dxz + dyz)/2 − dz² is −0.04, with z along the axis of Vzz. These counts move charge from anions to cations, so they compare only between sites with like neighbours, and to about 0.03 electron. A positive imbalance makes Vzz more positive, but uneven p orbitals, which aren't counted, often outweigh it.", "The gradient at Pt is what is left of large parts that cancel.", "At Ca1, Ca2, Sn1 and Sn2, a coarser mesh of k-points may change the gradient by up to a quarter, or by 0.04 × 10²¹ V/m² where it is small."]}, "run_times": {"this_property": ["r²SCAN single point with electric field gradients (9 atoms, 1,920 k-points): 88 s on 16 vCPUs (Intel Xeon).", "r²SCAN single point with electric field gradients on a coarser k-mesh as a check (9 atoms, 972 k-points): 83 s on 4 vCPUs (Intel Xeon).", "r²SCAN single point (9 atoms, 450 k-points): 16 s on 16 vCPUs (AMD EPYC).", "Together these used 33 vCPU-minutes."]}}